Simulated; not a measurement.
{"formula": "Fe2O3", "space_group": "Ia-3", "property": "thermal expansion", "method": {"name": "the quasi-harmonic approximation to first order (Grüneisen's relation), by finite displacements in r²SCAN+U", "program": "The DFT code for the forces and stresses, with our own scripts for the phonons and their sums", "known_error": "In our test of r²SCAN on 31 insulators without moments, mostly simple and all bonded in three dimensions, the mean coefficient near 300 K was typically 9% from the measured one, and nine in ten were within 20%."}, "notes": ["The phonons are frozen waves at one special wavevector, in a supercell of 80 atoms, with the crystal pulled and pushed by up to 0.8%.", "The modes and the stiffness are kept as at 0 K, so above 300 K a real crystal's coefficient usually rises further than these do.", "The full quasi-harmonic approximation, which lets the crystal soften as it swells and here, as a simplification, takes each frequency as a straight line in the strain, tends to overshoot in insulators.", "In our test, a finer set of wavevectors typically moved the Grüneisen parameter of a group of modes by under 0.1, but by up to 0.4, and its mean frequency by up to 6%.", "The listed modes are at the volume of 0 K, and their Grüneisen parameters are for pressure from all sides. A single mode's is less sure than a group's, above all at a low frequency.", "Left out are defects, melting and other changes of phase, and any anharmonicity beyond the modes' shift with strain.", "The spins are held in their order of 0 K at every temperature, so the change of volume as that order is lost, as in Invar, is left out too, as is their heat capacity.", "A mean coefficient is over the directions, and at one temperature unless a range is named. The bulk moduli are Reuss's bound. Those at 0 and 300 K are the static lattice's at those temperatures' volumes, so they have only the softening that comes from swelling. The modes are grouped by frequency, and their Grüneisen parameters are weighted by heat capacity. Those, the thermal pressures and any compliances are at the volume of 0 K with zero-point motion, and the mean coefficient is the thermal pressure over three times the modulus there.", "The remaining notes are on the crystal's structure and ground state.", "A real form can lie above another if it is made at high pressure or temperature. DFT can also misrank two forms, as r²SCAN puts rutile above anatase, and hcp Co above bcc.", "In our tests on oxides, the gap in r²SCAN with a U missed measured ones by 0.5 eV on average, and was about as often too wide as too narrow.", "r²SCAN+U can choose the wrong magnetic order, or give one to a crystal that really has none."], "caution": "The crystal's structure or ground state is in some doubt; see the notes after the results.", "structure": {"cell": {"a": 9.422}, "sites": [["Fe", "8a", 0, 0, 0], ["Fe", "24d", 0.284, 0, 0.25], ["O", "48e", 0.0944, 0.1424, 0.6314]], "relaxed_in": "r²SCAN+U (U = 2.5 eV on Fe)", "starting_structure": "a calculated one from the Materials Project"}, "values": {"mean_linear_expansion_at_300_K_1e-6_per_K": 7.4, "mean_linear_expansion_by_temperature_1e-6_per_K": {"100 K": 2.2, "200 K": 5.6, "300 K": 7.4, "400 K": 8.2, "500 K": 8.7, "700 K": 9.1, "1000 K": 9.4, "1300 K": 9.5}, "mean_linear_expansion_from_300_to_1000_K_1e-6_per_K": 8.9, "fully_quasi_harmonic_expansion_at_300_K_1e-6_per_K": 7.6, "mean_gruneisen_parameter_at_300_K": 1.42, "mean_frequency_by_third_of_the_modes_cm-1": {"lowest": 191, "middle": 336, "highest": 536}, "gruneisen_parameter_by_third_of_the_modes": {"lowest": 1.2, "middle": 1.7, "highest": 1.5}, "part_of_mean_expansion_by_third_of_the_modes_1e-6_per_K": {"lowest": 2.4, "middle": 3.0, "highest": 1.9}, "thermal_pressure_at_300_K_MPa_per_K": 4.3, "zero_point_swelling_percent_of_volume": 0.76, "volume_at_300_K_Å3_per_atom": 10.57, "density_at_300_K_g_per_cm3": 5.02, "static_bulk_modulus_GPa": 202, "bulk_modulus_at_0_K_GPa": 196, "bulk_modulus_at_300_K_GPa": 194, "heat_capacity_at_constant_pressure_at_300_K_J_per_K_mol_atoms": 19.6, "specific_heat_at_300_K_J_per_g_K": 0.612, "calculated_wavevectors": [{"at": "H", "modes_as_cm-1_and_gruneisen_parameter": [[121, 0.8], [121, 0.4], [122, 0.7], [123, 1.1], [123, 0.4], [127, 1.6], [132, 0.8], [137, 1.2], [140, 0.5], [140, 0.8], [140, 0.5], [141, 0.7], [142, 1.2], [144, 0.3], [148, 0.7], [164, 0.7], [166, 0.8], [166, 0.8], [169, 0.7], [170, 0.84], [198, 1.72], [201, 1.58], [203, 1.6], [204, 1.56], [213, 1.67], [215, 1.64], [216, 1.51], [235, 1.46], [235, 1.51], [237, 1.42], [237, 1.5], [249, 1.11], [250, 1.17], [250, 1.2], [273, 1.63], [276, 1.74], [281, 1.75], [282, 2.2], [284, 1.29], [284, 2.39], [288, 1.32], [290, 1.38], [290, 1.28], [292, 1.21], [292, 1.65], [296, 1.36], [298, 1.27], [299, 1.62], [300, 1.65], [305, 2.43], [313, 1.65], [314, 1.76], [315, 1.51], [317, 2.19], [323, 1.09], [324, 1.75], [324, 1.39], [326, 2.25], [326, 1.65], [327, 1.72], [331, 2.08], [334, 2.19], [337, 1.8], [339, 2.27], [342, 1.95], [344, 1.92], [345, 1.69], [346, 1.85], [356, 2.02], [358, 1.94], [363, 1.79], [370, 1.72], [375, 1.94], [379, 1.57], [386, 1.21], [390, 1.53], [391, 1.57], [393, 1.39], [400, 1.5], [404, 1.42], [405, 1.28], [406, 1.33], [422, 1.52], [425, 1.87], [428, 1.41], [429, 1.76], [437, 1.66], [440, 1.61], [442, 1.7], [453, 1.75], [481, 1.87], [482, 1.8], [491, 1.03], [493, 1.05], [495, 1.09], [497, 1.2], [526, 1.41], [536, 1.21], [537, 1.15], [543, 1.43], [547, 1.6], [548, 1.67], [549, 1.54], [554, 1.59], [560, 1.59], [562, 1.46], [570, 1.51], [604, 1.4], [608, 1.41], [610, 1.36], [614, 1.48], [616, 1.34], [619, 1.29], [629, 1.35], [634, 1.42], [636, 1.42], [636, 1.46], [655, 1.34], [658, 1.35], [658, 1.34]]}]}, "measured": ["Measured on Fe2O3 (α-Al2O3 type (trigonal), R-3c): Grüneisen parameter 1.981 (polycrystal, 298 K, resonance).", "Measured on Fe2O3 (α, R-3c): Grüneisen parameter 1.99.", "Measured on Fe2O3 (hematite, R-3c): bulk modulus 199 GPa (isothermal, pressure derivative assumed 4, powder XRD).", "Measured on Fe2O3 (hematite, R-3c): bulk modulus 207 GPa (298 K, adiabatic, polycrystalline average).", "Measured on Fe2O3 (R-3c): bulk modulus 227 GPa.", "Measured on Fe2O3 (hematite, R-3c): density 5200 kg/m³ (293 K).", "Measured on Fe2O3 (hexagonal, R-3c): density 5.24 g/cm³.", "Measured on Fe2O3 (hematite, R-3c): density 5.26 g/cm³ (from specific gravity).", "Measured on Fe2O3 (haematite, R-3c): heat capacity 103.9 J/(mol K), or 20.78 J/(K·mol of atoms).", "Measured on Fe2O3 (R-3c): heat capacity 103.9 J/(mol K) (298.15 K, evaluated compilation).", "Measured on Fe2O3 (haematite, R-3c): heat capacity 103.85 J/(mol K) (298 K).", "Measured on Fe2O3 (hematite, R-3c): linear thermal expansion coefficient 12 10⁻⁶/K (273 to 1273 K).", "Measured on Fe2O3 (α, R-3c): linear thermal expansion coefficient 8 10⁻⁶/K.", "Measured on Fe2O3 (R-3c): linear thermal expansion coefficient 12 10⁻⁶/K.", "Measured on Fe2O3 (R-3c): volume 10.04 Å³/atom (diffraction).", "Measured on Fe2O3 (R-3c): volume 10.06 Å³/atom (diffraction).", "Measured on Fe2O3 (R-3c): volume 10.09 Å³/atom (diffraction)."], "ground_state": {"method": "r²SCAN+U", "program": "dft", "energy_above_hull_meV_per_atom": 39, "magnetic_order": "antiferromagnetic"}, "notes_on_the_results": {"notes": ["The wavevectors were chosen by the learned potential PET-OMat, which gives 8.3 × 10⁻⁶/K for the mean coefficient at 300 K, on a structure that the potential relaxed and DFT didn't. In our tests on smaller cells such a set typically missed a denser one's mean coefficient by 1%, and one time in ten by 4%.", "No mode at these wavevectors has a negative Grüneisen parameter.", "In DFT the crystal has no imaginary mode at the wavevectors that were calculated for these numbers, near the volume that zero-point motion gives it. It is stable throughout the zone in the learned potential PET-OMat, on a structure that the potential relaxed and DFT didn't.", "A separate calculation of its harmonic spectrum, by frozen waves, found no imaginary mode at its own wavevectors.", "The remaining notes are on the crystal's structure and ground state.", "The crystal lies 39 meV per atom above another structure of this formula, a measured one (COD 2101167) in space group R-3c.", "In its magnetic order, a distortion strains the crystal by up to 0.6% and shifts atoms by up to 0.04 Å, which is averaged out in the structure that is given."]}, "run_times": {"this_property": ["The learned potential PET-OMat, relaxation, and quasi-harmonic phonons in supercells (40-atom unit cell): 3.0 min on 16 vCPUs (AMD EPYC).", "r²SCAN+U single point, 128 runs (80 atoms, 36 k-points, spin-polarised): 43 s to 6.0 min each on 16 vCPUs, summing to 4.0 h.", "Together these used 65 vCPU-hours."]}}